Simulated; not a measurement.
{"formula": "C12H8AgN2O4", "space_group": "P2_1/c", "property": "electric field gradients and quadrupole couplings", "method": {"name": "r²SCAN+rVV10", "program": "dft", "known_error": "In our tests on 74 crystals, none a known magnet or with a U, 83 quadrupole couplings lay typically 10% from the measured ones, but small ones can be far off, and in four salts with nearly degenerate d orbitals Fe's Mössbauer splittings were mostly 1.6 to 3 times too large."}, "notes": ["The gradients are for atoms at rest. Vzz is the tensor's principal value of largest size. A coupling is the size of eQVzz/h, for the isotope's tabulated quadrupole moment Q (Stone, IAEA, INDC(NDS)-0833, 2021). A site's number counts its element's sites in the structure's order.", "The gradients are those of the magnetic state, whose order, uneven filling of the orbitals or slight distortion can give a site a gradient or an asymmetry that the structure's symmetry forbids. Where it makes a site's atoms differ, the largest is given. An NQR line leaves out the hyperfine field of that order, which would split it.", "Our tests had no ²H, and no ¹⁴N in a molecule. Where water or a CH₃, NH₃ or NH₄ group turns, a measured coupling is an average, and can be far smaller.", "The remaining notes are on the crystal's structure and ground state.", "Without a U, the gap in r²SCAN+rVV10 of a compound with moments on an open d shell can be several times too narrow.", "r²SCAN+rVV10 can choose the wrong magnetic order, or give one to a crystal that really has none."], "caution": "Some of these results are doubtful; see the notes after them.", "structure": {"cell": {"a": 4.938, "b": 7.664, "c": 14.468, "beta": 102.93}, "sites": [["Ag", "2a", 0, 0, 0], ["C", "4e", 0.1532, 0.1863, 0.8294], ["C", "4e", 0.1776, 0.1906, 0.1731], ["C", "4e", 0.2949, 0.2092, 0.2777], ["C", "4e", 0.3806, 0.6447, 0.0772], ["C", "4e", 0.4672, 0.2481, 0.9695], ["C", "4e", 0.4678, 0.6221, 0.1743], ["O", "4e", 0.0077, 0.7094, 0.8676], ["O", "4e", 0.2792, 0.0632, 0.134], ["N", "4e", 0.2372, 0.1657, 0.9231], ["H", "4e", 0.0356, 0.6205, 0.7057], ["H", "4e", 0.1965, 0.5811, 0.0366], ["H", "4e", 0.3539, 0.5389, 0.2127], ["H", "4e", 0.4707, 0.7274, 0.4547]], "relaxed_in": "r²SCAN+rVV10", "starting_structure": "a measured one from the Crystallography Open Database"}, "values": {"sites": {"Ag": {"Vzz_1e21_V_per_m2": 5.01, "asymmetry": 0.83}, "C1": {"Vzz_1e21_V_per_m2": 3.35, "asymmetry": 0.85}, "C2": {"Vzz_1e21_V_per_m2": 3.42, "asymmetry": 0.35}, "C3": {"Vzz_1e21_V_per_m2": 2.53, "asymmetry": 0.37}, "C4": {"Vzz_1e21_V_per_m2": 3.18, "asymmetry": 0.08}, "C5": {"Vzz_1e21_V_per_m2": 3.41, "asymmetry": 0.91}, "C6": {"Vzz_1e21_V_per_m2": 4.24, "asymmetry": 0.06}, "O1": {"Vzz_1e21_V_per_m2": -14.0, "asymmetry": 0.23, "isotope": "17O", "quadrupole_coupling_size_MHz": 8.66, "highest_NQR_line_MHz": 2.57}, "O2": {"Vzz_1e21_V_per_m2": 9.58, "asymmetry": 0.65, "isotope": "17O", "quadrupole_coupling_size_MHz": 5.93, "highest_NQR_line_MHz": 1.66}, "N": {"Vzz_1e21_V_per_m2": -5.19, "asymmetry": 0.15, "Vzz_axis": "at 60° to its shortest bond (to C)", "isotope": "14N", "quadrupole_coupling_size_MHz": 2.57, "highest_NQR_line_MHz": 2.02}, "H1": {"Vzz_1e21_V_per_m2": 2.77, "asymmetry": 0.04, "isotope": "2H", "quadrupole_coupling_size_MHz": 0.192, "highest_NQR_line_MHz": 0.146}, "H2": {"Vzz_1e21_V_per_m2": 2.9, "asymmetry": 0.03, "isotope": "2H", "quadrupole_coupling_size_MHz": 0.2, "highest_NQR_line_MHz": 0.152}, "H3": {"Vzz_1e21_V_per_m2": 2.85, "asymmetry": 0.01, "isotope": "2H", "quadrupole_coupling_size_MHz": 0.197, "highest_NQR_line_MHz": 0.148}, "H4": {"Vzz_1e21_V_per_m2": 2.74, "asymmetry": 0.04, "isotope": "2H", "quadrupole_coupling_size_MHz": 0.189, "highest_NQR_line_MHz": 0.144}}}, "ground_state": {"method": "r²SCAN+rVV10", "program": "dft", "energy_above_hull_meV_per_atom": 279, "magnetic_order": "antiferromagnetic"}, "notes_on_the_results": {"notes": ["By Löwdin's projections, N's p orbital along the axis of Vzz holds 1.51 electrons, and the two across it 1.21 each on average. These counts move charge from anions to cations, so they compare only between sites with like neighbours, and to about 0.03 electron. In our tests such counts followed large changes of a gradient, but not always those of about 10%.", "Where the asymmetry is near 1, Vzz's sign and axis say little.", "The remaining notes are on the crystal's structure and ground state.", "Its volume ends 5% smaller than in the measured structure from which it began. The calculation leaves out thermal and zero-point expansion."]}, "run_times": {"this_property": ["r²SCAN+rVV10 single point with electric field gradients (54 atoms, 72 k-points, spin-polarised): 90 s on 16 vCPUs (AMD EPYC).", "r²SCAN+rVV10 single point (54 atoms, 72 k-points, spin-polarised): 1.7 min on 16 vCPUs (AMD EPYC).", "Together these used 51 vCPU-minutes."]}}